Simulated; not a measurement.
{"formula": "WMoTeSe2S", "space_group": "P3m1", "property": "plasma frequency and Fermi velocity", "method": {"name": "r²SCAN+rVV10", "program": "The DFT code and BoltzTraP2 26.3.1", "known_error": "In our tests on 28 metals, its plasma frequencies missed the measured ones by 13% in the median and were mostly too high, most of all in the magnets Fe and FeSn, at 1.7 and 2.6 times the measured."}, "notes": ["BoltzTraP2 interpolated the bands from 305 irreducible k-points. The sums over the Fermi surface are at 300 K, without spin–orbit coupling. The plasma frequency is Drude's, unscreened. All electrons are taken to have one mean free path λ, which isn't calculated. Correlations that make electrons heavier are left out."], "caution": "Some of these results are doubtful; see the notes after them.", "values": {"plasma_frequency_eV": 0.45, "rms_fermi_velocity_1e5_m_per_s": 1.74, "resistivity_times_mean_free_path_1e-16_ohm_m2": 465, "lowest_plasma_frequency_eV": 0.0, "highest_plasma_frequency_eV": 0.55, "resistivity_times_mean_free_path_along_best_axis_1e-16_ohm_m2": 310, "resistivity_times_mean_free_path_along_worst_axis_1e-16_ohm_m2": null}, "structure": {"cell": {"a": 3.324, "c": 26.485}, "sites": [["W", "1a", 0, 0, 0], ["W", "1b", "1/3", "2/3", 0.2621], ["Mo", "1a", 0, 0, 0.5233], ["Mo", "1b", "1/3", "2/3", 0.7615], ["Te", "1a", 0, 0, 0.1907], ["Te", "1a", 0, 0, 0.3334], ["Se", "1b", "1/3", "2/3", 0.0626], ["Se", "1b", "1/3", "2/3", 0.4609], ["Se", "1b", "1/3", "2/3", 0.5856], ["Se", "1b", "1/3", "2/3", 0.9374], ["S", "1a", 0, 0, 0.7045], ["S", "1a", 0, 0, 0.8185]], "relaxed_in": "r²SCAN+rVV10", "starting_structure": "a calculated one from the Alexandria database"}, "ground_state": {"method": "r²SCAN+rVV10", "program": "dft", "energy_above_hull_meV_per_atom": 80, "magnetic_order": "none"}, "notes_on_the_results": {"notes": ["The plasma frequency is 0.55 eV in the ab plane and 0.00 along c, with a root mean square of 0.45. On their own k-mesh, these sums have 0.054 states per eV and atom at the Fermi level.", "The resistivity times λ is 310 × 10⁻¹⁶ Ω m² in the ab plane and over 100000 along c, with a harmonic mean of 465. A product of over 999 isn't given as a value, since it is only rough, and the k-mesh's noise can make it far too low.", "A plasma frequency under 0.2 eV may be mostly the k-mesh's noise.", "In this method it has few carriers, whose number rests on a slight overlap of the bands, so these figures are only rough.", "The remaining notes are on the crystal's structure and ground state.", "The crystal's relaxation moved far from the starting structure.", "Another structure of this formula, one from the Materials Project in space group P3m1 too but with its atoms arranged differently, lies 35 meV per atom below the crystal.", "The ground state's bands, in r²SCAN+rVV10, touch or overlap only slightly, and that functional can close a real gap.", "Spin–orbit coupling takes the ground state's density of states at the Fermi level from 0.05 to 0.08 per eV per atom."]}, "run_times": {"this_property": ["r²SCAN+rVV10 single point with band energies, 5 runs (12 atoms, 225 k-points): from 15 s (bands at 48 k-points) to 45 s (bands at 320 k-points) on 16 vCPUs (AMD EPYC), summing to 2.6 min.", "BoltzTraP2, band interpolation and Boltzmann transport, 3 runs (12 atoms, 5 bands): from 2 s (48 irreducible k-points) to 3 s (305 irreducible k-points) on 4 vCPUs (AMD EPYC), summing to 7 s.", "Together these used 43 vCPU-minutes."]}}